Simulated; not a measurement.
{"formula": "CaV2(PO4)3", "space_group": "C2", "property": "a calculation that gave no result", "of": {"calculation": "the phonons' Boltzmann equation", "settings": {"functional": "r2SCAN+U", "temperature": 300, "grain": 100}}, "method": {"name": "the phonons' Boltzmann equation, for the crystal as relaxed in r²SCAN+U (U = 1 eV on V)", "program": "dft"}, "notes": ["The remaining notes are on the crystal's structure and ground state.", "In our tests on oxides, the gap in r²SCAN with a U missed measured ones by 0.5 eV on average, and was about as often too wide as too narrow.", "r²SCAN+U can choose the wrong magnetic order, or give one to a crystal that really has none.", "With a U, an order of the d orbitals can distort a crystal far more than it really does."], "structure": {"cell": {"a": 14.792, "b": 8.54, "c": 8.753, "beta": 124.6}, "sites": [["Ca", "4c", 0.249, 0, 0.2469], ["V", "4c", 0.1037, 0.0015, 0.8116], ["V", "4c", 0.1049, 0.5007, 0.3164], ["P", "2a", 0, 0.2118, 0], ["P", "2b", 0, 0.2881, 0.5], ["P", "4c", 0.1443, 0.6463, 0.9991], ["P", "4c", 0.1436, 0.8577, 0.5003], ["O", "4c", 0.0363, 0.9115, 0.3215], ["O", "4c", 0.0445, 0.5808, 0.8207], ["O", "4c", 0.0605, 0.1876, 0.6772], ["O", "4c", 0.0698, 0.3068, 0.1765], ["O", "4c", 0.0808, 0.1029, 0.9908], ["O", "4c", 0.0879, 0.3878, 0.5076], ["O", "4c", 0.1479, 0.619, 0.1728], ["O", "4c", 0.1502, 0.9043, 0.6757], ["O", "4c", 0.1531, 0.6793, 0.505], ["O", "4c", 0.1542, 0.8264, 0.9872], ["O", "4c", 0.2361, 0.9351, 0.4978], ["O", "4c", 0.2448, 0.5751, 0.011]], "relaxed_in": "r²SCAN+U (U = 1 eV on V)", "starting_structure": "a guess, made by putting other elements into another crystal's structure, and relaxing or resizing it with learned potentials"}, "ground_state": {"method": "r²SCAN+U", "program": "dft", "energy_above_hull_meV_per_atom": 1, "magnetic_order": "antiferromagnetic"}, "notes_on_the_results": {"notes": ["The conductivity isn't settled, since the calculation of too many of the first displaced supercells failed.", "The remaining notes are on the crystal's structure and ground state.", "The crystal's structure is within 0.1 Å of space group R32.", "The crystal's relaxation began in space group R-3c with 36 atoms in the primitive cell, and didn't keep that symmetry."]}, "run_times": {"this_calculation": ["Drawing of randomly displaced supercells: 19 s on 4 vCPUs (AMD EPYC).", "r²SCAN+U single point, out of memory, 3 runs (spin-polarised): from 35 s (216 atoms, 12 k-points) to 13 min (360 atoms, 2×2×2 k-mesh) on 32 vCPUs, summing to 20 min.", "r²SCAN+U single point (216 atoms, 12 k-points, spin-polarised): 32 min on 16 vCPUs (AMD EPYC).", "r²SCAN+U single point, with its SCF unconverged, 2 runs (216 atoms, 12 k-points, spin-polarised): 78 min to 4.1 h each on 32 vCPUs (AMD EPYC).", "Together these used 193 vCPU-hours."]}}